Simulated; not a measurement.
{"capacitor": "A film of polar (Pca2₁) Hf₀.₅Zr₀.₅O₂ (001), 8 cation planes thick, at the polar bulk's lattice, between N-ended TiN(111) electrodes, with 1/2 O added for each outermost cation at the top face", "model": "It's a periodic stack at 0 K, which starts as one domain with abrupt, coherent interfaces, though the search may move their outermost anions. One slab of the electrode joins the film's top to the next image's bottom, which shorts the capacitor. The cell's area is 79.2 Å², each plane has 6 of the film's cations, and the electrodes are strained onto it. The alloy is one ordered arrangement, with the same composition in every layer, so its gap can differ from a random alloy's. Unless a change is named, the film starts stoichiometric, with each face ending in half of a plane of O, one for each outermost cation. Polarisation is counted from the cubic fluorite's, with every O kept between its two planes of cations.", "method": "Plane-wave PAW DFT in VASP 6.6.1 at 520 eV, with 2 irreducible k-points, Gaussian smearing of 0.15 eV and no spin. For each face the learned potential PET-MAD proposed structures, from a basin-hopping search of the registry and the outermost atoms' places, at one orientation of the electrode. Where it found several low ones, they were ranked by three DFT steps each, in a film of 6 cation planes whose middle was held as in the bulk. The whole stack's atoms and its third cell vector were then relaxed in r²SCAN+rVV10, with PET-MAD proposing the steps. Every other method is a single point on that structure. A barrier is the distance from the Fermi level to the film's band edge, extrapolated to its outermost cations along the straight line of the electrostatic potential at its middle's atoms, whose slope is the field. In a polar (001) fluorite that line is fitted with a tail from each face, which falls to 31% a plane, so its field is the one that the middle would have without the faces' distortions. r²SCAN+rVV10's edges are those of a crystal that repeats the film's middle, on a Γ-centred mesh and without spin–orbit coupling. Each other method's edges are those, moved by its difference from r²SCAN+rVV10 in the bulk. r²SCAN+rVV10, PBEsol, LDA and RPBE, whose gaps are too small, are each self-consistent in the whole stack, as is TASK, whose gap is wider. The values with HSE06's edges keep r²SCAN+rVV10's potential and Fermi level in the stack. The polarisation is the Berry phase of the crystal that repeats the middle, and the displacement field adds the electrons' response to the film's field, by PBEsol's optical permittivity. A layer's offset is null where it lacks a fifth or more of the bulk's anions. A contact is a pair within 1.2 times the sum of its covalent radii, and isn't a bond where anions lie between two metals.", "known_errors": "These ideal interfaces miss our marks against measured ones, which are rough, oxidised and full of defects. Our 52 barriers with HSE06's edges are a mean of 0.6 eV (28%) off, counting three that we couldn't calculate as wholly wrong, and their changes between electrodes 0.47 eV (94%), with 71% of signs right. In GaN the Fermi level always came out too near the valence band, by up to 1.2 eV. In our own tests, HSE06 in the whole stack differed from its edges alone by a mean of 0.15 eV, and by up to 0.7 (25%). An electrode twice as thick moved two stacks' barriers by up to 0.07 eV (3%), and Quantum ESPRESSO matched VASP's PBEsol barriers to a mean of 0.01 eV (under 1%). The barriers' changes on switching also miss our mark. Eight are a mean of 0.7 eV (130%) from measured ones, which is worse than guessing no change. SrRuO₃'s screening length on BaTiO₃ is 2.1 and 3.4 times two measured ones. An electrode twice as thick moved two stacks' changes by 0.05 eV (14 and 10%). The four built-in voltages that we checked against measurements were a mean of 1.3 V (about 190%) off, and two had the wrong sign. These energies have no measured values to be checked against. Faces of nearly the same energy can have very different barriers, and the search can miss a lower one. Between HfO₂, Hf₀.₅Zr₀.₅O₂ and ZrO₂ on one electrode, beyond the usual shift between those films, 30% of the barriers differed by over 0.25 eV (14% of their mean), and the worst by 2.5 eV, which can reverse the change on switching. So such a difference may come from the face that was found, and not from the film or electrode.", "numerical_checks": {"polarised_upwards": "The relaxation took 7 DFT points, and left a largest force of 0.030 eV/Å. With the faces' tails fitted, r²SCAN+rVV10's voltage across the film, as the top's barrier less the bottom's, is 0.41 V, where a plain line gives 0.26. A single point with spin, repeated with a tighter tolerance as it hadn't settled, ended with no moment over 0.05 µB. A finer k-mesh moves PBEsol's barriers by up to 0.016 eV (0.4% of its gap), and the voltage across the film from 0.381 to 0.385 V (by 1%).", "polarised_downwards": "The relaxation took 5 DFT points, and left a largest force of 0.027 eV/Å. With the faces' tails fitted, r²SCAN+rVV10's voltage across the film, as the top's barrier less the bottom's, is -1.21 V, where a plain line gives -0.71. A single point with spin ended with no moment over 0.05 µB. A finer k-mesh moves PBEsol's barriers by up to 0.016 eV (0.4% of its gap), and the voltage across the film from -1.176 to -1.187 V (by 1%)."}, "doubts": ["Some of these results are doubtful; see the notes after them."], "the_film's_bulk": {"lattice": "stress-free", "atoms_in_its_cell": 12, "that_cell's_r²SCAN+rVV10_edges_A": [5.245, 5.035, 5.057], "angles_deg": [90.0, 90.0, 90.0], "gaps_eV": {"r²SCAN+rVV10": 4.59, "PBEsol": 4.03, "LDA": 3.97, "RPBE": 4.14, "TASK": 5.33, "HSE06": 5.75}, "the_polar_phase's_r²SCAN+rVV10_polarisation_across_the_film_uC_per_cm2": 54.7, "its_PBEsol_optical_permittivity": 5.22}, "the_electrodes": {"crystal": "rock-salt TiN", "face": "N-ended TiN(111)", "r²SCAN+rVV10_bulk_a_b_c_A": [4.222, 4.222, 4.222], "principal_strains_to_fit_the_film_percent": [1.4, 1.2], "atomic_planes": 11, "atoms_in_its_first_plane": {"N": 10}}, "on_switching": {"about": "Each polarity has its own lowest interfaces, so these include any change in their bonding or registry, which a real electrode may not follow. The effective screening length is ε₀ times the barrier's change over the displacement field's, and is negative where that bonding outweighs the imperfect screening.", "the_bottom_electrode": {"electron_barrier_with_the_polarisation_pointing_away_less_towards_it_eV": {"r²SCAN+rVV10": -2.14, "PBEsol": -2.0, "LDA": -2.0, "RPBE": -2.05, "TASK": -2.29, "the_methods_agree_in_sign": "yes", "PBEsol_on_a_finer_k-mesh": -2.0}, "r²SCAN+rVV10_effective_screening_length_A": -0.149}, "the_top_electrode": {"electron_barrier_with_the_polarisation_pointing_away_less_towards_it_eV": {"r²SCAN+rVV10": 0.52, "PBEsol": 0.44, "LDA": 0.46, "RPBE": 0.45, "TASK": 0.54, "the_methods_agree_in_sign": "yes", "PBEsol_on_a_finer_k-mesh": 0.43}, "r²SCAN+rVV10_effective_screening_length_A": 0.036}, "built-in_voltage_as_the_top's_electron_barrier_less_the_bottom's_interpolated_to_no_displacement_field_V": {"r²SCAN+rVV10": -0.34, "PBEsol": -0.34, "LDA": -0.34, "RPBE": -0.34, "TASK": -0.36, "the_methods_agree_in_sign": "yes"}, "mean_of_the_two_electron_barriers_upwards_less_downwards_eV": {"r²SCAN+rVV10": -1.33, "PBEsol": -1.22, "LDA": -1.23, "RPBE": -1.25, "TASK": -1.41, "the_methods_agree_in_sign": "yes"}, "energy_polarised_upwards_less_downwards_J_per_m2": {"r²SCAN+rVV10": 1.05, "PBEsol": 0.93, "LDA": 1.22, "RPBE": 0.12, "the_methods_agree_in_sign": "yes", "PBEsol_on_a_finer_k-mesh": 0.94}, "r²SCAN+rVV10_voltage_on_the_top_electrode_that_would_make_both_equally_stable_to_first_order_V": -0.83}, "what_the_change_does": {"about": "These are against the same capacitor with no change. The changed face was searched afresh, so they include any change in its reconstruction or registry, which can outweigh a small change's own effect. The O comes from O₂ at 0 K, with no zero-point energy or correction of the molecule's binding.", "without_the_change": "It stays polar, with 126% of the bulk's polarisation across its middle.", "polarised_upwards": {"outcome": "It stays polar, with 106% of the bulk's polarisation across its middle.", "shift_of_the_top's_electron_barrier_eV": {"r²SCAN+rVV10": -1.58, "PBEsol": -1.48, "LDA": -1.49, "RPBE": -1.5, "TASK": -1.66, "the_methods_agree_in_sign": "yes"}, "energy_of_the_change_eV_for_each_atom_added": {"r²SCAN+rVV10": -2.21, "PBEsol": -1.68, "LDA": -1.46, "RPBE": -3.13, "the_methods_agree_in_sign": "yes", "PBEsol_on_a_finer_k-mesh": -1.7}}, "polarised_downwards": {"outcome": "It stays polar, with 119% of the bulk's polarisation across its middle.", "shift_of_the_top's_electron_barrier_eV": {"r²SCAN+rVV10": 0.46, "PBEsol": 0.4, "LDA": 0.41, "RPBE": 0.41, "TASK": 0.47, "the_methods_agree_in_sign": "yes"}, "energy_of_the_change_eV_for_each_atom_added": {"r²SCAN+rVV10": -3.95, "PBEsol": -3.22, "LDA": -3.47, "RPBE": -3.33, "the_methods_agree_in_sign": "yes", "PBEsol_on_a_finer_k-mesh": -3.25}}}, "polarised_upwards": {"outcome": "It stays polar, with 106% of the bulk's polarisation across its middle.", "between_the_outermost_cation_planes_A": 17.61, "barriers_at_the_bottom_and_top_eV": {"HSE06's edges on r²SCAN+rVV10's line-up": {"for_electrons": [2.69, 3.1], "for_holes": [3.07, 2.66]}, "r²SCAN+rVV10": {"for_electrons": [2.27, 2.68], "for_holes": [2.34, 1.93]}, "PBEsol": {"for_electrons": [1.99, 2.37], "for_holes": [2.05, 1.67]}, "LDA": {"for_electrons": [1.95, 2.32], "for_holes": [2.04, 1.66]}, "RPBE": {"for_electrons": [2.02, 2.42], "for_holes": [2.13, 1.73]}, "TASK": {"for_electrons": [2.66, 3.12], "for_holes": [2.68, 2.22]}, "PBEsol_on_a_finer_k-mesh": {"for_electrons": [2.0, 2.39], "for_holes": [2.04, 1.65]}}, "upward_field_in_the_film_MV_per_cm": {"r²SCAN+rVV10": 2.3, "PBEsol": 2.2, "LDA": 2.1, "RPBE": 2.3, "TASK": 2.6}, "r²SCAN+rVV10_in_the_middle": {"upward_polarisation_of_its_structure_at_no_field_uC_per_cm2": 58.2, "upward_displacement_field_uC_per_cm2": 59.3, "strain_across_the_film_percent": -0.2}, "r²SCAN+rVV10_cation_planes_from_the_bottom": {"height_A": [0.0, 2.53, 5.06, 7.59, 10.12, 12.64, 15.16, 17.61], "cations'_offset_above_their_layer's_anions_A": [null, 0.3, 0.31, 0.31, 0.31, 0.31, 0.33, 0.4], "that_offset_in_the_bulk_A": [0.29, 0.29, 0.29, 0.29, 0.29, 0.29, 0.29, 0.29], "states_at_the_Fermi_level_per_eV_and_cation": [0.00032, 1.7e-05, 1.1e-06, 9.7e-08, 8.5e-08, 8.7e-07, 1.2e-05, 0.00021], "cations'_mean_Bader_charge_e": [2.62, 2.67, 2.67, 2.67, 2.67, 2.67, 2.67, 2.63]}, "r²SCAN+rVV10_interfaces": {"bottom": {"outermost_cations_to_the_electrode's_first_plane_A": 3.61, "that_plane's_buckling_A": 0.25, "outermost_non-metals'_heights_beyond_those_cations_A": {"O": [1.14, 1.2, 1.24, 1.27, 1.28, 1.32]}, "contacts_from_the_film_to_the_electrode": [{"pair": "O–Ti", "per_nm2": 8.8, "shortest_and_mean_A": [1.96, 2.1]}, {"pair": "Hf–Ti", "per_nm2": 5.0, "shortest_and_mean_A": [3.12, 3.51]}, {"pair": "Zr–Ti", "per_nm2": 5.0, "shortest_and_mean_A": [3.28, 3.64]}], "Bader_charge_of_the_electrode's_nearer_half_e_per_nm2": 2.29, "outermost_non-metals'_mean_Bader_charges_e": {"O": -1.29}, "search": "PET-MAD relaxed 192 structures, and DFT tried 4. In J/m² over the chosen one they had 0.00, 0.02, 0.00, 0.10 in r²SCAN+rVV10, roughly, and 0.00, 0.04, 0.07, 0.11 on PET-MAD."}, "top": {"outermost_cations_to_the_electrode's_first_plane_A": 3.68, "that_plane's_buckling_A": 0.38, "outermost_non-metals'_heights_beyond_those_cations_A": {"O": [0.01, 0.46, 0.48, 0.53, 0.68, 1.04, 1.21, 1.26, 1.31]}, "contacts_from_the_film_to_the_electrode": [{"pair": "O–Ti", "per_nm2": 5.0, "shortest_and_mean_A": [1.84, 1.86]}, {"pair": "Hf–Ti", "per_nm2": 5.0, "shortest_and_mean_A": [3.42, 3.54]}, {"pair": "Zr–Ti", "per_nm2": 5.0, "shortest_and_mean_A": [3.49, 3.57]}], "Bader_charge_of_the_electrode's_nearer_half_e_per_nm2": 2.15, "outermost_non-metals'_mean_Bader_charges_e": {"O": -1.27}, "search": "PET-MAD relaxed 192 structures, and DFT tried 4. In J/m² over the chosen one they had 0.06, 0.06, 0.16, 0.00 in r²SCAN+rVV10, roughly, and -0.06, -0.06, -0.00, 0.00 on PET-MAD."}}, "r²SCAN+rVV10_structure": {"formula": "O99Hf24Zr24N60Ti50", "cell_A": [[5.245, 0.0, 0.0], [0.005, 15.105, 0.0], [1.017, -1.176, 36.712]], "only_these_atoms_are_printed": "those from 0.7 Å inside the outermost cations' planes to 3.7 Å outside", "atoms_x_y_z_A": "N 3.01 3.97 -3.69; N 0.30 8.56 -3.68; N 2.93 7.02 -3.66; N 0.39 2.37 -3.61; N 2.99 13.12 -3.61; N 0.35 14.52 -3.57; N 0.36 11.55 -3.53; N 0.33 5.51 -3.53; N 3.02 1.03 -3.50; Ti 4.86 3.89 -2.83; Ti 2.15 14.57 -2.82; Ti 4.69 13.00 -2.69; O 3.52 14.35 -1.32; O 0.94 13.80 -1.28; O 3.90 11.81 -1.27; O 1.03 3.92 -1.24; O 3.79 3.90 -1.20; O 3.50 8.92 -1.14; Hf 4.60 10.30 -0.11; Zr 2.46 12.80 -0.08; Zr 2.43 2.87 -0.05; Hf 5.00 15.04 0.03; Hf 5.13 4.90 0.10; Zr 2.57 7.75 0.11; O 0.70 6.72 0.50; O 0.68 1.67 0.57; O 3.31 1.09 0.63; O 0.72 11.71 0.64; Hf 0.01 7.54 17.55; Hf 0.32 12.63 17.55; Zr 2.81 0.08 17.60; O 2.02 1.85 17.61; Zr 2.59 5.22 17.62; Hf 0.21 2.64 17.63; Zr 2.85 10.07 17.68; O 1.86 7.01 18.07; O 4.44 5.84 18.08; O 4.55 0.94 18.13; O 1.34 11.09 18.28; O 4.00 11.81 18.65; O 1.46 13.88 18.82; O 4.19 8.83 18.86; O 1.29 4.07 18.92; Ti 4.02 11.85 20.52; Ti 1.42 13.58 20.65; Ti 4.04 8.74 20.72; Ti 1.32 4.30 20.74; N 0.57 11.91 21.07; N 3.09 10.33 21.12; N 3.22 13.43 21.13; N 3.15 4.30 21.29"}}, "polarised_downwards": {"outcome": "It stays polar, with 119% of the bulk's polarisation across its middle.", "between_the_outermost_cation_planes_A": 17.37, "barriers_at_the_bottom_and_top_eV": {"HSE06's edges on r²SCAN+rVV10's line-up": {"for_electrons": [4.84, 3.63], "for_holes": [0.97, 2.18]}, "r²SCAN+rVV10": {"for_electrons": [4.42, 3.2], "for_holes": [0.23, 1.45]}, "PBEsol": {"for_electrons": [3.99, 2.81], "for_holes": [0.09, 1.27]}, "LDA": {"for_electrons": [3.95, 2.79], "for_holes": [0.08, 1.24]}, "RPBE": {"for_electrons": [4.07, 2.87], "for_holes": [0.13, 1.32]}, "TASK": {"for_electrons": [4.95, 3.65], "for_holes": [0.43, 1.73]}, "PBEsol_on_a_finer_k-mesh": {"for_electrons": [4.01, 2.82], "for_holes": [0.08, 1.26]}}, "upward_field_in_the_film_MV_per_cm": {"r²SCAN+rVV10": -7.0, "PBEsol": -6.8, "LDA": -6.7, "RPBE": -6.9, "TASK": -7.5}, "r²SCAN+rVV10_in_the_middle": {"upward_polarisation_of_its_structure_at_no_field_uC_per_cm2": -65.0, "upward_displacement_field_uC_per_cm2": -68.2, "strain_across_the_film_percent": -0.6}, "r²SCAN+rVV10_cation_planes_from_the_bottom": {"height_A": [0.0, 2.32, 4.78, 7.28, 9.8, 12.32, 14.85, 17.37], "cations'_offset_above_their_layer's_anions_A": [null, -0.38, -0.36, -0.35, -0.34, -0.33, -0.32, -0.23], "that_offset_in_the_bulk_A": [-0.29, -0.29, -0.29, -0.29, -0.29, -0.29, -0.29, -0.29], "states_at_the_Fermi_level_per_eV_and_cation": [0.0045, 0.00042, 5.1e-05, 5.8e-06, 7.2e-07, 5.7e-07, 6.8e-06, 0.00012], "nearest_phase_of_each_pair_of_neighbouring_layers": ["polar downwards, but distorted", "polar downwards", "polar downwards", "polar downwards", "polar downwards", "polar downwards", "polar downwards"], "cations'_mean_Bader_charge_e": [2.6, 2.67, 2.67, 2.67, 2.67, 2.67, 2.67, 2.65]}, "r²SCAN+rVV10_interfaces": {"bottom": {"outermost_cations_to_the_electrode's_first_plane_A": 2.17, "that_plane's_buckling_A": 0.15, "outermost_non-metals'_heights_beyond_those_cations_A": {"O": [-0.11, -0.09, -0.08, -0.07, -0.02, 0.56]}, "contacts_from_the_film_to_the_electrode": [{"pair": "O–Ti", "per_nm2": 1.3, "shortest_and_mean_A": [1.98, 1.98]}, {"pair": "Hf–N", "per_nm2": 5.0, "shortest_and_mean_A": [2.28, 2.5]}, {"pair": "Zr–N", "per_nm2": 7.6, "shortest_and_mean_A": [2.3, 2.61]}, {"pair": "Zr–Ti", "per_nm2": 11.4, "shortest_and_mean_A": [3.12, 3.52]}, {"pair": "Hf–Ti", "per_nm2": 11.4, "shortest_and_mean_A": [3.26, 3.56]}], "the_film_is_reconstructed_here": "Its atoms under the outermost cations lie up to 0.7 Å from the bulk's sites.", "Bader_charge_of_the_electrode's_nearer_half_e_per_nm2": -2.33, "outermost_non-metals'_mean_Bader_charges_e": {"O": -1.26}, "search": "PET-MAD relaxed 192 structures, and DFT tried 4. In J/m² over the chosen one they had 0.00, 0.02, 0.03, 0.18 in r²SCAN+rVV10, roughly, and 0.00, 0.01, 0.03, 0.10 on PET-MAD."}, "top": {"outermost_cations_to_the_electrode's_first_plane_A": 3.86, "that_plane's_buckling_A": 1.06, "outermost_non-metals'_heights_beyond_those_cations_A": {"O": [1.21, 1.28, 1.31, 1.36, 1.38, 1.51, 1.63, 1.7, 1.77]}, "contacts_from_the_film_to_the_electrode": [{"pair": "O–Ti", "per_nm2": 17.7, "shortest_and_mean_A": [1.78, 2.04]}, {"pair": "Zr–Ti", "per_nm2": 10.1, "shortest_and_mean_A": [3.27, 3.54]}, {"pair": "Hf–Ti", "per_nm2": 10.1, "shortest_and_mean_A": [3.32, 3.62]}], "Bader_charge_of_the_electrode's_nearer_half_e_per_nm2": 5.69, "outermost_non-metals'_mean_Bader_charges_e": {"O": -1.24}, "search": "PET-MAD relaxed 192 structures, and DFT tried 4. In J/m² over the chosen one they had 0.00, 0.05, 0.06, 0.05 in r²SCAN+rVV10, roughly, and 0.00, 0.01, 0.02, 0.02 on PET-MAD."}}, "r²SCAN+rVV10_structure": {"formula": "O99Hf24Zr24N60Ti50", "cell_A": [[5.245, 0.0, 0.0], [0.005, 15.105, 0.0], [-0.224, -1.545, 35.323]], "only_these_atoms_are_printed": "those from 0.7 Å inside the outermost cations' planes to 3.7 Å outside", "atoms_x_y_z_A": "Ti 3.52 2.69 -3.12; Ti 3.62 5.72 -3.11; Ti 0.95 10.24 -3.08; Ti 0.97 1.17 -3.08; Ti 3.59 11.74 -3.07; Ti 1.04 13.24 -3.06; Ti 1.04 7.24 -3.06; Ti 3.68 14.77 -3.04; Ti 3.63 8.74 -3.04; Ti 0.88 4.24 -2.52; N 1.80 2.58 -2.24; N 1.88 8.78 -2.22; N 1.94 14.75 -2.21; N 4.23 4.20 -2.20; N 4.55 13.21 -2.19; N 4.41 10.26 -2.17; N 4.57 7.22 -2.14; N 1.83 11.70 -2.13; N 4.47 1.18 -2.09; N 1.94 5.82 -2.08; O 0.72 4.15 -0.56; Zr 2.44 9.97 -0.08; Hf 5.04 2.40 -0.05; Zr 2.56 4.94 0.01; O 3.17 3.06 0.02; Hf 5.04 12.59 0.03; Zr 2.43 14.99 0.03; Hf 5.07 7.53 0.07; O 0.55 9.34 0.07; O 3.12 13.17 0.08; O 0.52 14.40 0.09; O 3.16 8.13 0.11; O 4.55 8.49 16.76; O 1.93 4.02 16.83; Zr 2.72 7.54 17.31; Zr 2.81 2.26 17.32; Hf 0.14 10.28 17.33; Hf 0.26 14.99 17.39; Hf 0.24 4.96 17.40; Zr 2.82 12.55 17.48; O 1.76 10.94 18.58; O 1.49 1.10 18.65; O 1.58 6.32 18.68; O 3.88 14.25 18.73; O 4.41 11.61 18.75; O 1.25 13.67 18.88; O 3.87 1.72 19.00; O 3.17 8.54 19.07; O 4.88 4.24 19.14; Ti 2.60 0.09 19.76; Ti 5.03 12.91 19.93; Ti 1.70 10.36 20.31; Ti 4.45 2.97 20.36; N 0.73 8.70 20.39; Ti 1.64 6.96 20.41; Ti 4.10 8.62 20.60"}}, "notes_on_the_results": {"doubts": ["With the film polarised upwards, the bottom electrode's plane 2, counted from the film, rearranged, with atoms 0.7 Å (rms) from its crystal's sites.", "With the film polarised upwards, the top electrode's plane 2, counted from the film, rearranged, with atoms 0.7 Å (rms) from its crystal's sites.", "With the film polarised downwards, the top electrode's planes 2 and 4, counted from the film, rearranged, with atoms up to 1.2 Å (rms) from its crystal's sites.", "In the capacitor that it's compared with, the bottom electrode's plane 2, counted from the film, rearranged, with atoms 0.8 Å (rms) from its crystal's sites."]}, "run_times": ["r²SCAN+rVV10 relaxation of the film's bulk crystal in VASP (12 atoms): 974 s on 32 vCPUs (AMD EPYC).", "r²SCAN+rVV10, PBEsol, LDA, RPBE, TASK band edges of the film's bulk crystal in VASP (12 atoms): 110 s on 32 vCPUs (AMD EPYC).", "HSE06 band edges of the film's bulk crystal in VASP (12 atoms): 2,856 s on 32 vCPUs (AMD EPYC).", "r²SCAN+rVV10 Berry phases and PBEsol optical permittivity of the film's bulk crystal in VASP (12 atoms): 1,084 s on 32 vCPUs (AMD EPYC).", "r²SCAN+rVV10 relaxation of an electrode's bulk crystal in VASP (8 atoms): 752 s on 16 vCPUs (AMD EPYC).", "r²SCAN+rVV10 relaxation and single points of a molecule in VASP (2 atoms): 313 s on 16 vCPUs (AMD EPYC).", "search for an interface's structure with the learned potential PET-MAD, 4 runs (182 to 185 atoms): 984 to 1,426 s each on 32 vCPUs (AMD EPYC).", "first relaxation of a capacitor with the learned potential PET-MAD, 18 runs (218 to 257 atoms): 18 to 44 s each on 8 vCPUs (AMD EPYC, Intel Xeon).", "r²SCAN+rVV10 relaxation of a capacitor in VASP, with steps from PET-MAD, 18 runs (218 to 257 atoms): 4,508 to 13,657 s each on 32 vCPUs (AMD EPYC, Intel Xeon).", "r²SCAN+rVV10 single point of a capacitor in VASP, with Bader charges by critic2, 3 runs (254 to 257 atoms): 3,019 to 5,469 s each on 32 vCPUs (AMD EPYC).", "PBEsol, LDA, RPBE single points of a capacitor in VASP, 3 runs (254 to 257 atoms): 3,828 to 4,560 s each on 32 vCPUs (AMD EPYC, Intel Xeon).", "PBEsol single point of a capacitor in VASP, 3 runs (254 to 257 atoms): 3,689 to 13,978 s each on 32 vCPUs (AMD EPYC).", "r²SCAN+rVV10 single point of a capacitor with spin in VASP, 3 runs (254 to 257 atoms): 5,344 to 17,125 s each on 32 vCPUs (AMD EPYC, Intel Xeon).", "tighter r²SCAN+rVV10 single point of a capacitor with spin in VASP (257 atoms): 10,200 s on 32 vCPUs (AMD EPYC).", "TASK single point of a capacitor in VASP, 3 runs (254 to 257 atoms): 4,314 to 5,653 s each on 32 vCPUs (AMD EPYC, Intel Xeon).", "r²SCAN+rVV10 band edges and Berry phase of a crystal that repeats the film's middle in VASP, 3 runs (12 atoms): 73 to 97 s each on 32 vCPUs (AMD EPYC)."]}